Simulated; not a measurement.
{"formula": "ZnTaNbO6", "space_group": "P-31c", "property": "orbital make-up of the electronic states", "method": {"name": "r²SCAN, with Löwdin's projections of the states", "program": "our DFT code", "known_error": "In our tests on 61 crystals, our DFT code and VASP agreed within 0.05 eV on a centre and 1 point on a share nine times in ten, but another choice of orbitals often changes a share by 10 to 60% of itself, and typically moves a centre by 0.1 eV, or by 0.3 for an early metal's d and 0.7 for a metal's p."}, "notes": ["Our DFT code projects the states on free atoms' orbitals, made orthogonal by Löwdin's method, and our own script averages over energy, so counts and shares are approximate.", "A shell's centre is the mean energy of the middle 80% of its filled states, over all its element's atoms, and its marks are the means around their 10% and 90% points. Its count includes its share of the bonds, so a formally empty shell has one too.", "What a shell has below the lowest energy that is counted, as in the 2s bands of N, O and F, is left out, so its count can be short.", "In our tests against measurement (in arXiv:1505.05245 and arXiv:2007.11150), r²SCAN put the d states of Zn and Cd 1.6 to 3.2 eV too high.", "Energies are from the valence-band top, and states are counted down to −12 eV, or −17 for Zn 3d. A shell may have gaps between its marks, so its centre is a mean and needn't be a level. Weight in a distant band can pull a mark far out, and the centre too.", "The shares of the highest filled and the lowest empty state are means over any states that are degenerate with them. Those within 0.3 eV can differ, since a flatter band nearby can outweigh that state.", "The rest of the states lies in shells that aren't named, such as most elements' outer s, or in no orbital, as between the atoms. Most metals' empty p shells aren't projected on, so their neighbours' counts and shares take in part of that weight.", "These states are calculated without spin–orbit coupling, which would split Ta 5d.", "The remaining notes are on the crystal's structure and ground state.", "In a wide-gap oxide of Ti, V, Nb, Ta, Mo or W, the gap in r²SCAN is typically 0 to 15% below the measured edge of absorption, by our tests."], "caution": "The crystal's structure or ground state is in some doubt; see the notes after the results.", "structure": {"cell": {"a": 5.186, "c": 8.923}, "sites": [["Zn", "2b", 0, 0, 0], ["Ta", "2c", "1/3", "2/3", 0.25], ["Nb", "2d", "2/3", "1/3", 0.25], ["O", "12i", 0.0005, 0.3504, 0.1323]], "relaxed_in": "r²SCAN", "starting_structure": "a calculated one from the Alexandria database"}, "values": {"filled_shells": {"Zn 3d": {"electrons_per_atom": 10.0, "centre_eV": -4.05, "lower_mark_eV": -5.0, "upper_mark_eV": -2.3}, "Ta 5d": {"electrons_per_atom": 2.3, "centre_eV": -3.6, "lower_mark_eV": -5.1, "upper_mark_eV": -1.6}, "Nb 4d": {"electrons_per_atom": 2.5, "centre_eV": -3.64, "lower_mark_eV": -5.2, "upper_mark_eV": -1.5}, "O 2p": {"electrons_per_atom": 4.9, "centre_eV": -2.31, "lower_mark_eV": -4.8, "upper_mark_eV": -0.4}}, "shares_within_0.3_eV_of_the_valence_band_top_percent": {"O 2p": 93, "Zn 3d": 4, "Nb 4d": 1, "Ta 5d": 1, "the rest": 2}, "shares_within_0.3_eV_of_the_conduction_band_bottom_percent": {"Nb 4d": 45, "O 2p": 21, "Ta 5d": 15, "the rest": 18}, "shares_of_the_highest_filled_state_percent": {"O 2p": 95, "Zn 3d": 3, "the rest": 2}, "shares_of_the_lowest_empty_state_percent": {"Nb 4d": 41, "O 2p": 17, "Ta 5d": 11, "the rest": 30}}, "ground_state": {"method": "r²SCAN", "program": "our DFT code", "energy_above_hull_meV_per_atom": 102, "magnetic_order": "none"}, "notes_on_the_results": {"notes": ["The remaining notes are on the crystal's structure and ground state.", "Another structure of this formula, one built by analogy with a form of MnTaNbO₆, in space group P2_12_12, lies 102 meV per atom below the crystal."]}, "run_times": {"this_property": ["Our DFT code, r²SCAN single point with density of states (18 atoms, 108 k-points, 1,183-point k-mesh for the density of states): 17 s on 16 vCPUs (AMD EPYC)."]}}